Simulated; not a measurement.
{"formula": "C28H20Cl2F10P2Pt", "space_group": "P-1", "property": "electric field gradients and quadrupole couplings", "method": {"name": "r²SCAN+rVV10", "program": "dft", "known_error": "In our tests on 74 crystals, 83 quadrupole couplings of various elements lay typically 10% from the measured ones, and within 25% four times in five, though small ones can be far off."}, "notes": ["The gradients are for atoms at rest. Vzz is the tensor's principal value of largest size. A coupling is the size of eQVzz/h, for the isotope's tabulated quadrupole moment Q (Stone, IAEA, INDC(NDS)-0833, 2021). A site's number counts its element's sites in the structure's order.", "Spin–orbit coupling is left out, which can move the gradients at and beside Pt. In our tests it moved some heavy elements' by next to nothing, and Bi's in Bi₂Se₃ by over half.", "Our tests had no ²H. Where water or a CH₃, NH₃ or NH₄ group turns, a measured coupling is an average, and can be far smaller.", "The remaining notes are on the crystal's structure and ground state.", "In a crystal of molecules, the gap in r²SCAN+rVV10 was typically 35 to 45% narrower than by G₀W₀ in our tests.", "With spin–orbit coupling a gap in r²SCAN+rVV10 is usually too narrow, so it needn't be nearer the real one than the gap without."], "caution": "Some of these results are doubtful; see the notes after them.", "values": {"sites": {"Pt": {"Vzz_1e21_V_per_m2": null}, "C1": {"Vzz_1e21_V_per_m2": 2.84, "asymmetry": 0.16}, "C2": {"Vzz_1e21_V_per_m2": 3.15, "asymmetry": 0.19}, "C3": {"Vzz_1e21_V_per_m2": 3.44, "asymmetry": 0.1}, "C4": {"Vzz_1e21_V_per_m2": -1.83, "asymmetry": 0.58}, "C5": {"Vzz_1e21_V_per_m2": 2.96, "asymmetry": 0.19}, "C6": {"Vzz_1e21_V_per_m2": 2.92, "asymmetry": 0.17}, "C7": {"Vzz_1e21_V_per_m2": -1.91, "asymmetry": 0.61}, "C8": {"Vzz_1e21_V_per_m2": 3.56, "asymmetry": 0.04}, "C9": {"Vzz_1e21_V_per_m2": 3.27, "asymmetry": 0.06}, "C10": {"Vzz_1e21_V_per_m2": 3.07, "asymmetry": 0.2}, "C11": {"Vzz_1e21_V_per_m2": 2.98, "asymmetry": 0.2}, "C12": {"Vzz_1e21_V_per_m2": 3.06, "asymmetry": 0.14}, "C13": {"Vzz_1e21_V_per_m2": -3.73, "asymmetry": 0.06}, "C14": {"Vzz_1e21_V_per_m2": -4.34, "asymmetry": 0.78}, "P": {"Vzz_1e21_V_per_m2": -7.79, "asymmetry": 0.85}, "H1": {"Vzz_1e21_V_per_m2": 2.83, "asymmetry": 0.07, "isotope": "2H", "quadrupole_coupling_size_MHz": 0.196, "highest_NQR_line_MHz": 0.15}, "H2": {"Vzz_1e21_V_per_m2": 2.9, "asymmetry": 0.06, "isotope": "2H", "quadrupole_coupling_size_MHz": 0.201, "highest_NQR_line_MHz": 0.153}, "H3": {"Vzz_1e21_V_per_m2": 2.87, "asymmetry": 0.05, "isotope": "2H", "quadrupole_coupling_size_MHz": 0.198, "highest_NQR_line_MHz": 0.151}, "H4": {"Vzz_1e21_V_per_m2": 2.87, "asymmetry": 0.07, "isotope": "2H", "quadrupole_coupling_size_MHz": 0.198, "highest_NQR_line_MHz": 0.152}, "H5": {"Vzz_1e21_V_per_m2": 2.9, "asymmetry": 0.06, "isotope": "2H", "quadrupole_coupling_size_MHz": 0.2, "highest_NQR_line_MHz": 0.153}, "H6": {"Vzz_1e21_V_per_m2": 2.83, "asymmetry": 0.05, "isotope": "2H", "quadrupole_coupling_size_MHz": 0.195, "highest_NQR_line_MHz": 0.149}, "H7": {"Vzz_1e21_V_per_m2": 2.86, "asymmetry": 0.08, "isotope": "2H", "quadrupole_coupling_size_MHz": 0.197, "highest_NQR_line_MHz": 0.152}, "H8": {"Vzz_1e21_V_per_m2": 2.9, "asymmetry": 0.06, "isotope": "2H", "quadrupole_coupling_size_MHz": 0.2, "highest_NQR_line_MHz": 0.153}, "H9": {"Vzz_1e21_V_per_m2": 2.86, "asymmetry": 0.06, "isotope": "2H", "quadrupole_coupling_size_MHz": 0.198, "highest_NQR_line_MHz": 0.151}, "H10": {"Vzz_1e21_V_per_m2": 2.96, "asymmetry": 0.06, "isotope": "2H", "quadrupole_coupling_size_MHz": 0.205, "highest_NQR_line_MHz": 0.157}, "Cl": {"Vzz_1e21_V_per_m2": 24.8, "asymmetry": 0.09, "Vzz_axis": "towards a neighbouring Pt", "isotope": "35Cl", "quadrupole_coupling_size_MHz": 49.0, "highest_NQR_line_MHz": 24.5}, "F1": {"Vzz_1e21_V_per_m2": 27.3, "asymmetry": 0.03}, "F2": {"Vzz_1e21_V_per_m2": 27.5, "asymmetry": 0.04}, "F3": {"Vzz_1e21_V_per_m2": 27.9, "asymmetry": 0.06}, "F4": {"Vzz_1e21_V_per_m2": 27.7, "asymmetry": 0.04}, "F5": {"Vzz_1e21_V_per_m2": 28.4, "asymmetry": 0.06}}}, "structure": {"cell": {"a": 7.796, "b": 9.72, "c": 10.785, "alpha": 105.14, "beta": 104.96, "gamma": 110.27}, "sites": [["Pt", "1a", 0, 0, 0], ["C", "2i", 0.0836, 0.2671, 0.4858], ["C", "2i", 0.0863, 0.1858, 0.3602], ["C", "2i", 0.1901, 0.2625, 0.6087], ["C", "2i", 0.1982, 0.1002, 0.3577], ["C", "2i", 0.1765, 0.7417, 0.2626], ["C", "2i", 0.1749, 0.5934, 0.2368], ["C", "2i", 0.22, 0.8214, 0.1759], ["C", "2i", 0.2199, 0.5253, 0.1269], ["C", "2i", 0.299, 0.1758, 0.6065], ["C", "2i", 0.2634, 0.752, 0.0645], ["C", "2i", 0.3044, 0.0961, 0.4817], ["C", "2i", 0.2663, 0.6056, 0.0419], ["C", "2i", 0.4158, 0.6835, 0.6889], ["C", "2i", 0.4971, 0.1325, 0.2456], ["P", "2i", 0.2195, 0.0124, 0.1965], ["H", "2i", 0.0016, 0.1875, 0.2639], ["H", "2i", 0.0021, 0.6658, 0.5125], ["H", "2i", 0.1888, 0.3261, 0.707], ["H", "2i", 0.1425, 0.7942, 0.3488], ["H", "2i", 0.1384, 0.5308, 0.3031], ["H", "2i", 0.2162, 0.4089, 0.1053], ["H", "2i", 0.2944, 0.8116, 0.9954], ["H", "2i", 0.3019, 0.5531, 0.9562], ["H", "2i", 0.3803, 0.1712, 0.7021], ["H", "2i", 0.3931, 0.032, 0.4814], ["Cl", "2i", 0.2326, 0.154, 0.9334], ["F", "2i", 0.2432, 0.6193, 0.7041], ["F", "2i", 0.4632, 0.3692, 0.2512], ["F", "2i", 0.3982, 0.9071, 0.6591], ["F", "2i", 0.3792, 0.6328, 0.5531], ["F", "2i", 0.4591, 0.9069, 0.8677]], "relaxed_in": "r²SCAN+rVV10", "starting_structure": "a measured one from the Crystallography Open Database"}, "ground_state": {"method": "r²SCAN+rVV10", "program": "dft", "energy_above_hull_meV_per_atom": 263, "magnetic_order": "none"}, "notes_on_the_results": {"notes": ["In 10²¹ V/m², Vzz comes out as −24.9 (asymmetry 0.31) at Pt. That isn't given as a value, since it's what is left of large parts that cancel, on which our codes have disagreed.", "By Löwdin's projections, Cl's p orbital along the axis of Vzz holds 1.57 electrons, and the two across it 1.96 each on average. These counts move charge from anions to cations, so they compare only between sites with like neighbours, and to about 0.03 electron. In our tests such counts followed large changes of a gradient, but not always those of about 10%.", "Where the asymmetry is near 1, Vzz's sign and axis say little.", "The remaining notes are on the crystal's structure and ground state.", "The crystal's relaxation moved far from the starting structure.", "Its volume ends 9% smaller than in the measured structure from which it began. The calculation leaves out thermal and zero-point expansion."]}, "run_times": {"this_property": ["r²SCAN+rVV10 single point with electric field gradients (63 atoms, 60 k-points): 49 s on 16 vCPUs (Intel Xeon).", "r²SCAN+rVV10 single point (63 atoms, 60 k-points): 51 s on 16 vCPUs (Intel Xeon).", "Together these used 27 vCPU-minutes."]}}